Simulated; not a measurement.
{"formula": "AgCuF3", "space_group": "C2/m", "property": "relaxed structure and formation energy", "method": {"name": "r²SCAN", "program": "dft", "known_error": "On oxides and halides in our tests, it missed measured formation enthalpies by 0.07 eV per atom and volumes by 1% on average. Its competing phases and elements may have used any of our builds. Put on one zero, their energies agreed within 0.13 meV per atom in nine of ten, but about one magnetic run in fifty ended in another state."}, "notes": ["The hull is built from a list of measured and predicted phases of these elements, in the same method. Most of those were relaxed by a learned potential and then loosely by DFT, which in a few left the potential's cell as it was.", "In our tests the cohesive energies of 22 transition metals missed by 0.4 eV per atom on average, and a compound carries its elements' errors in proportion.", "A label such as F1 counts that element's sites, in the structure's order.", "The formation energy is relative to fcc Ag, fcc Cu and F₂ molecules.", "Its gap is called direct or indirect in the zone of the magnetic cell, which is twice as large as the crystal's primitive cell and folds its bands.", "r²SCAN can choose the wrong magnetic order, or give one to a crystal that really has none."], "caution": "Some of these results are doubtful; see the notes after them.", "structure": {"cell": {"a": 10.618, "b": 3.857, "c": 6.449, "beta": 103.38}, "sites": [["Ag", "4i", 0.1153, 0, 0.4167], ["Cu", "4i", 0.3719, 0, 0.0827], ["F", "4i", 0.14, 0, 0.9236], ["F", "4i", 0.3461, 0, 0.3602], ["F", "4i", 0.4063, 0, 0.8087]], "relaxed_in": "r²SCAN", "before_relaxation": {"source": "a calculated one from the Alexandria database", "space_group": "C2/m", "cell": {"a": 11.305, "b": 3.838, "c": 6.502, "beta": 98.86}, "sites": [["Ag", "4i", 0.1152, 0, 0.4163], ["Cu", "4i", 0.3714, 0, 0.0824], ["F", "4i", 0.1391, 0, 0.9232], ["F", "4i", 0.3367, 0, 0.3597], ["F", "4i", 0.4135, 0, 0.8092]]}}, "values": {"formation_energy_eV_per_atom": -1.561, "energy_above_hull_meV_per_atom": 17, "cohesive_energy_eV_per_atom": 3.44, "band_gap_eV": 1.31, "gap_is_direct": false, "least_direct_gap_eV": 1.45, "density_g_per_cm3": 5.9, "volume_Å3_per_atom": 12.85, "magnetic_order": "antiferromagnetic", "kind_of_order_is_decided_in_this_method": true, "net_moment_μB_per_formula_unit": 0.0, "dimensions_of_bonding": 3, "is_polar": false, "nearest_neighbours_Å": {"Cu–F": 1.87, "Ag–F": 2.38}, "neighbours": {"Ag": "5 F (2 at 2.38, 2 at 2.39 and 1 at 2.56 Å) and 1 Ag at 2.89 Å [1 more F at 3.07 Å]", "Cu": "6 F (4 at 1.87 to 1.93 and 2 at 2.30 to 2.44 Å) [CuF₆ octahedron, uneven bonds, angles 83 to 94°]", "F1": "3 Cu (2 at 1.93 and 1 at 2.44 Å, the nearest two 173° apart)", "F2": "1 Cu at 1.87 Å and 3 Ag (2 at 2.38 and 1 at 2.56 Å)", "F3": "2 Cu at 1.89 and 2.30 Å and 2 Ag at 2.39 Å"}, "shortest_distances_of_other_pairs_Å": {"Cu–Cu": 3.14, "Ag–Cu": 3.53}, "lowest_mixture_of_other_formulas": [{"formula": "Ag2CuF4", "space_group": "P2_1/c", "share_of_atoms": 0.7, "formation_energy_eV_per_atom": -1.465, "structure_is_from": "our own calculations"}, {"formula": "CuF2", "space_group": "P2_1/c", "share_of_atoms": 0.3, "formation_energy_eV_per_atom": -1.833, "structure_is_from": "the Materials Project"}], "energy_above_that_mixture_meV_per_atom": 14}, "notes_on_the_results": {"notes": ["DFT reaches this structure both by itself and after a learned potential has taken the relaxation's first steps. No distortion of lower symmetry was looked for, except any that an order of spins or orbitals brings, so the crystal may be unstable against one.", "Through its 5 F, Ag shares edges with 4 Ag, and corners with 7 Cu. Through its 6 F, Cu shares edges with 3 Cu, and corners with 7 Ag and 2 Cu (Cu–F–Cu 173°).", "The crystal lies 17 meV per atom above another structure of this formula, one from the Materials Project in space group P-1. That structure has a formation energy of −1.578 eV per atom and 12.4 Å³ per atom, and is listed with 20 atoms in its primitive cell. On its own mesh of k-points, that structure's gap is 1.3 eV in r²SCAN (a full calculation may find another magnetic order, and a gap that differs by about 1 eV). The Materials Project or the COD lists a sample in that space group.", "Without a U, the gap in r²SCAN of a compound with moments on an open d shell can be several times too narrow."]}, "run_times": {"relaxation_and_ground_state": ["The learned potential PET-MAD, first guess at the structure, which DFT may not use (10 atoms): 15 s on 4 vCPUs (AMD EPYC).", "r²SCAN single point, 13 runs (10 atoms): from 6 s (108 k-points, light settings) to 19 s (162 k-points, spin-polarised, light settings) on 4 vCPUs (AMD EPYC), summing to 2.7 min.", "r²SCAN single point, 16 runs (spin-polarised): from 8 s (20 atoms, 54 k-points, light settings) to 14 s (20 atoms, 60 k-points, light settings) on 16 vCPUs (AMD EPYC), summing to 2.9 min.", "r²SCAN relaxation, 9 runs (spin-polarised): from 9 s (10 atoms, 162 k-points, 2 steps) to 26 s (20 atoms, 175 k-points, 2 steps) on 16 vCPUs, summing to 2.7 min.", "r²SCAN single point with band energies, 2 runs (20 atoms, 175 k-points, spin-polarised): 29 s (bands at 45 k-points) and 41 s (bands at 144 k-points) on 16 vCPUs (AMD EPYC).", "Together these used 2.0 vCPU-hours."]}}